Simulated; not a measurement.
{"formula": "BaGeSi", "space_group": "P-6m2", "property": "band gap", "method": {"name": "HSE06, without phonons or spin–orbit coupling", "program": "dft", "known_error": "In our tests HSE06 closed several narrow gaps, of up to 0.3 eV, and an optical one of 0.75 eV. A zero can also be false where the real crystal has a lower symmetry."}, "caution": "The crystal's structure or ground state is in some doubt; see the notes after the results.", "structure": {"cell": {"a": 4.329, "c": 4.976}, "sites": [["Ba", "1a", 0, 0, 0], ["Ge", "1d", "1/3", "2/3", 0.5], ["Si", "1f", "2/3", "1/3", 0.5]], "relaxed_in": "r²SCAN", "starting_structure": "a calculated one from the Open Quantum Materials Database"}, "values": {"band_gap_eV": 0.0}, "ground_state": {"method": "r²SCAN", "program": "dft", "energy_above_hull_meV_per_atom": 103, "band_gap_eV": 0.0, "magnetic_order": "none"}, "notes_on_the_results": {"notes": ["The remaining notes are on the crystal's structure and ground state.", "Another structure of this formula, one from the Materials Project in space group P2_13, lies 57 meV per atom below the crystal."]}, "run_times": {"this_property": ["HSE06 single point with band energies (3 atoms, 294 k-points, bands at 8 k-points): 36 s on 16 vCPUs (Intel Xeon)."]}}